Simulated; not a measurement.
{"formula": "RbCaSbCl6", "space_group": "P312", "property": "refractive index and optical absorption", "method": {"name": "r²SCAN+rVV10 by independent particles, moved to HSE06's gap, without excitons, local fields, phonons or spin–orbit coupling", "program": "dft", "known_error": "In our tests on 54 crystals with direct gaps over 1.2 eV, it missed the refractive index measured below the gap by 3% on average, while Abbe numbers were about a quarter too high, and absorption near the edge was often only half the measured."}, "notes": ["If p, d or f levels of Sb form a band edge, spin–orbit coupling mixes them, which can shrink the spread between polarisations.", "The onsets rest on HSE06's gap, which is too narrow in such halides, and leave out excitons, which lower a real edge and so take back part of that error. In our tests on five, that gap lay from 1.5 eV under the measured edge of absorption to 0.3 above it.", "Coordinates of k are in the reciprocal axes of the conventional cell.", "The remaining notes are on the crystal's structure and ground state.", "The gap of a halide in r²SCAN+rVV10 is typically 25 to 35% too narrow, by our tests.", "With spin–orbit coupling a gap in r²SCAN+rVV10 is usually too narrow, so it needn't be nearer the real one than the gap without."], "caution": "Some of these results are doubtful; see the notes after them.", "structure": {"cell": {"a": 7.045, "c": 6.826}, "sites": [["Rb", "1a", 0, 0, 0], ["Ca", "1d", "1/3", "2/3", 0.5], ["Sb", "1f", "2/3", "1/3", 0.5], ["Cl", "6l", 0.3777, 0.0069, 0.7244]], "relaxed_in": "r²SCAN+rVV10", "starting_structure": "a calculated one from the Alexandria database"}, "values": {"refractive_index_at_long_wavelengths": 1.81, "electronic_permittivity": 3.26, "refractive_index_at_589_nm": 1.86, "refractive_index_at_589_nm_by_polarisation": {"across c": 1.87, "along c": 1.85}, "birefringence_at_long_wavelengths": 0.022, "birefringence_at_589_nm": 0.026, "abbe_number": 19, "onset_of_direct_absorption_at_1_per_μm_eV": 4.36, "onset_above_band_gap_eV": 0.0, "onset_of_direct_absorption_at_10_per_μm_eV": 4.47, "direct_absorption_at_589_nm_per_μm": 0, "efficiency_of_an_ideal_solar_cell_0.5_μm_thick_by_direct_absorption_percent": 0.0}, "ground_state": {"method": "r²SCAN+rVV10", "program": "dft", "energy_above_hull_meV_per_atom": 42, "magnetic_order": "none"}, "notes_on_the_results": {"notes": ["Every transition is moved up by 0.58 eV, which makes the least direct gap 4.36 eV, as in HSE06. That is also its band gap.", "The transition across r²SCAN+rVV10's least direct gap, at a point near k = (0.33, 0.33, 0.22), is allowed: its Kane energy 2|p|²/m is 1.52 eV, as a mean over polarisations (2.3 across c and 0.00 along c).", "Some polarisation reaches 1 per μm at 4.36 eV, and at 4.48 eV all of them do, a spread of 0.11 eV. By axis, it is first reached at 4.36 eV across c and 4.48 eV along c.", "Up to 11 eV, the mean ε₂, smoothed by 0.1 eV, has 5 peaks, of which the lowest in energy and the most prominent are 8.7 at 4.8 eV, 7.4 at 7.0 eV, 2.8 at 8.4 eV and 2.9 at 10.5 eV.", "Spin–orbit coupling, which is left out, narrows the least direct gap by 0.31 eV, and may move the onsets by as much."]}, "run_times": {"this_property": ["HSE06 single point with band energies (9 atoms, 3×3×3 k-mesh, bands at 4 k-points): 16 s on 16 vCPUs (AMD EPYC).", "r²SCAN+rVV10 single point with independent-particle optics (9 atoms, 4×4×4 k-mesh, 94 bands, k·p interpolation between the k-points): 21 s on 4 vCPUs (AMD EPYC).", "r²SCAN+rVV10 single point with independent-particle optics (9 atoms, 4×4×4 k-mesh, 1 k-point for the optics, 30 empty bands): 15 s on 4 vCPUs (AMD EPYC).", "Together these used 6.7 vCPU-minutes."]}}